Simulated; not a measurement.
{"formula": "LaNiCuIn5", "space_group": "Imm2", "property": "plasma frequency and Fermi velocity", "method": {"name": "r²SCAN", "program": "The DFT code and BoltzTraP2 26.3.1", "known_error": "In our tests on 28 metals, its plasma frequencies missed the measured ones by 13% in the median and were mostly too high, most of all in the magnets Fe and FeSn, at 1.7 and 2.6 times the measured."}, "notes": ["BoltzTraP2 interpolated the bands from 524 irreducible k-points. The sums over the Fermi surface are at 300 K, without spin–orbit coupling. The plasma frequency is Drude's, unscreened. All electrons are taken to have one mean free path λ, which isn't calculated. Correlations that make electrons heavier are left out."], "values": {"plasma_frequency_eV": 4.04, "rms_fermi_velocity_1e5_m_per_s": 6.01, "resistivity_times_mean_free_path_1e-16_ohm_m2": 19.6, "lowest_plasma_frequency_eV": 3.56, "highest_plasma_frequency_eV": 4.58, "resistivity_times_mean_free_path_along_best_axis_1e-16_ohm_m2": 16.0, "resistivity_times_mean_free_path_along_worst_axis_1e-16_ohm_m2": 22.8}, "structure": {"cell": {"a": 4.319, "b": 7.728, "c": 10.467}, "sites": [["La", "2a", 0, 0, 0], ["Ni", "2b", 0, 0.5, 0.2417], ["Cu", "2b", 0, 0.5, 0.7496], ["In", "2b", 0, 0.5, -0.0012], ["In", "4d", 0, 0.1917, 0.657], ["In", "4d", 0, 0.2009, 0.3478]], "relaxed_in": "r²SCAN", "starting_structure": "a calculated one from the Open Quantum Materials Database"}, "ground_state": {"method": "r²SCAN", "program": "dft", "energy_above_hull_meV_per_atom": 48, "magnetic_order": "none"}, "notes_on_the_results": {"notes": ["The plasma frequency is 4.58 eV along a, 3.90 along c and 3.56 along b, with a root mean square of 4.04. On their own k-mesh, these sums have 0.38 states per eV and atom at the Fermi level.", "The resistivity times λ is 16.0 × 10⁻¹⁶ Ω m² along a, 21.3 along c and 22.8 along b, with a harmonic mean of 19.6."]}, "run_times": {"this_property": ["r²SCAN single point with band energies (8 atoms, 288 k-points, bands at 78 k-points): 25 s on 4 vCPUs (AMD EPYC).", "r²SCAN single point with band energies, 4 runs (8 atoms, 288 k-points): from 19 s (bands at 200 k-points) to 35 s (bands at 524 k-points) on 16 vCPUs (AMD EPYC), summing to 1.7 min.", "BoltzTraP2, band interpolation and Boltzmann transport, 3 runs (8 atoms, 4 bands): from 5 s (78 irreducible k-points) to 5 s (524 irreducible k-points) on 4 vCPUs (Intel Xeon), summing to 15 s.", "Together these used 30 vCPU-minutes."]}}